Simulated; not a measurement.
{"formula": "YNiRhGe2", "space_group": "P4/nmm", "property": "relaxed structure and formation energy", "method": {"name": "r²SCAN", "program": "dft", "known_error": "On alloys and other crystals with few anions or none in our tests, it missed measured formation enthalpies by 0.05 eV per atom and volumes by 1.5% on average. Its competing phases and elements may have used any of our builds. Put on one zero, their energies agreed within 0.13 meV per atom in nine of ten, but about one magnetic run in fifty ended in another state."}, "notes": ["The hull is built from a list of measured and predicted phases of these elements, in the same method. Most of those were relaxed by a learned potential and then loosely by DFT, which in a few left the potential's cell as it was.", "In our tests the cohesive energies of 22 transition metals missed by 0.4 eV per atom on average, and a compound carries its elements' errors in proportion.", "The states at the Fermi level are averaged over about 0.1 eV.", "A label such as Ge1 counts that element's sites, in the structure's order.", "The formation energy is relative to hcp Y (ferromagnetic in r²SCAN, unlike the real metal; the moments lower that metal by about 40 meV per Y atom), ferromagnetic fcc Ni, fcc Rh and diamond Ge.", "Our list of phases has no other structure of this formula, so none was compared."], "structure": {"origin_choice": 2, "cell": {"a": 4.104, "c": 9.764}, "sites": [["Y", "2c", 0.25, 0.25, 0.2594], ["Rh", "2a", 0.75, 0.25, 0], ["Ni", "2c", 0.25, 0.25, 0.622], ["Ge", "2b", 0.75, 0.25, 0.5], ["Ge", "2c", 0.25, 0.25, 0.8605]], "relaxed_in": "r²SCAN", "before_relaxation": {"source": "a guess, made by putting other elements into a known structure and scaling its cell", "space_group": "P4/nmm", "origin_choice": 2, "cell": {"a": 4.104, "c": 9.835}, "sites": [["Y", "2c", 0.25, 0.25, 0.2534], ["Rh", "2a", 0.75, 0.25, 0], ["Ni", "2c", 0.25, 0.25, 0.6328], ["Ge", "2b", 0.75, 0.25, 0.5], ["Ge", "2c", 0.25, 0.25, 0.8761]]}}, "values": {"formation_energy_eV_per_atom": -0.861, "energy_above_hull_meV_per_atom": 0, "cohesive_energy_eV_per_atom": 5.26, "band_gap_eV": 0.0, "states_at_fermi_level_per_eV_per_atom": 0.33, "unenhanced_sommerfeld_coefficient_mJ_per_K2_per_mol_of_atoms": 0.79, "density_g_per_cm3": 7.99, "volume_Å3_per_atom": 16.44, "magnetic_order": "none", "dimensions_of_bonding": 3, "is_polar": false, "nearest_neighbours_Å": {"Ni–Ge": 2.33, "Rh–Ge": 2.46, "Y–Ge": 3.12}, "neighbours": {"Y": "8 Ge (4 at 3.12 and 4 at 3.13 Å), 4 Ni at 3.12 Å and 4 Rh at 3.26 Å", "Rh": "4 Ge at 2.46 Å, 4 Rh at 2.90 Å and 4 Y at 3.26 Å", "Ni": "5 Ge (1 at 2.33 and 4 at 2.37 Å) and 4 Y at 3.12 Å", "Ge1": "4 Ni at 2.37 Å, 4 Ge at 2.90 Å and 4 Y at 3.12 Å", "Ge2": "1 Ni at 2.33 Å, 4 Rh at 2.46 Å and 4 Y at 3.13 Å"}, "shortest_distances_of_other_pairs_Å": {"Ni–Ni": 3.76}, "lowest_mixture_of_other_formulas": [{"formula": "YNi2Ge2", "space_group": "I4/mmm", "share_of_atoms": 0.5, "formation_energy_eV_per_atom": -0.717, "structure_is_from": "the Materials Project"}, {"formula": "YRh2Ge2", "space_group": "I4/mmm", "share_of_atoms": 0.5, "formation_energy_eV_per_atom": -0.955, "structure_is_from": "the Materials Project"}], "energy_above_that_mixture_meV_per_atom": -24}, "notes_on_the_results": {"notes": ["DFT reaches this structure both by itself and after a learned potential has taken the relaxation's first steps. No distortion of lower symmetry was looked for, except any that an order of spins or orbitals brings, so the crystal may be unstable against one.", "No lower state came from starting with parallel or opposed spins."]}, "run_times": {"relaxation_and_ground_state": ["The learned potential PET-OMat, first guess at the structure, which DFT may not use (10 atoms): 9 s on 4 vCPUs (AMD EPYC).", "r²SCAN single point, 11 runs: from 5 s (10 atoms, 216 k-points, light settings) to 24 s (10 atoms, 196 k-points, spin-polarised, light settings) on 4 vCPUs, summing to 2.5 min.", "r²SCAN single point, 2 runs (20 atoms, 108 k-points, spin-polarised, light settings): 12 to 36 s each on 16 vCPUs.", "r²SCAN relaxation (10 atoms, 256 k-points, 5 steps): 5 s on 16 vCPUs (AMD EPYC).", "r²SCAN relaxation (10 atoms, 100 k-points, 6 steps): 15 s on 4 vCPUs (Intel Xeon).", "r²SCAN single point with band energies (10 atoms, 256 k-points, bands at 148 k-points): 10 s on 16 vCPUs (Intel Xeon).", "Together these used 29 vCPU-minutes."]}}